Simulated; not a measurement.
{"formula": "CdO", "space_group": "P6_3mc", "property": "refractive index and optical absorption", "method": {"name": "r²SCAN by independent particles, moved to HSE06's gap, without excitons, local fields, phonons or spin–orbit coupling", "program": "dft"}, "notes": ["Optical spectrum by independent particles, in the DFT code with r²SCAN, without excitons, local fields, phonons or spin–orbit coupling. Every transition is moved up by 0.93 eV, which makes the least direct gap 1.04 eV, as in HSE06. That is also its band gap.", "The remaining notes are on the crystal's structure and ground state.", "The gap of an oxide of Zn, Cd, In or tetravalent Sn in r²SCAN is often half the real one."], "caution": "Some of these results are doubtful; see the notes after them.", "structure": {"cell": {"a": 3.608, "c": 11.568}, "sites": [["Cd", "2a", 0, 0, 0], ["Cd", "2b", "1/3", "2/3", 0.2503], ["O", "2a", 0, 0, 0.1909], ["O", "2b", "1/3", "2/3", 0.4404]], "relaxed_in": "r²SCAN", "starting_structure": "a calculated one from the Alexandria database"}, "values": {"refractive_index_at_589_nm": null, "onset_of_direct_absorption_at_1_per_μm_eV": null}, "ground_state": {"method": "r²SCAN", "program": "dft", "energy_above_hull_meV_per_atom": 87, "magnetic_order": "none"}, "notes_on_the_results": {"notes": ["The unshifted direct gap is under 0.15 eV. The dipoles grow as one over that gap, and a shift doesn't shrink them, so the absorption near the edge can be far too high. So none of the figures in these notes is given as a value.", "The transition across r²SCAN's least direct gap, at Γ, is allowed: its Kane energy 2|p|²/m is 2.66 eV, as a mean over polarisations (4.0 across c and 0.00 along c). That is summed over the 2 transitions within about 0.03 eV of the lowest. Another strong one lies only 0.06 eV higher, and isn't counted.", "Averaged over polarisations, absorption reaches 1 per μm (10⁴ cm⁻¹) at 1.04 eV, which is at the band gap of 1.04 eV, and 10 per μm at 1.47 eV. At 589 nm (2.10 eV) it is 13 per μm.", "The polarisations' onsets lie close together: their spread, from where one reaches 1 per μm to where all do, is 0.05 eV.", "Up to 8 eV, the mean ε₂ has peaks of 3.3 at 1.4 eV and 2.3 at 6.6 eV.", "With the ions held, the mean permittivity is 5.68 in the static limit, for a long-wave index of 2.38 and a birefringence of 0.044. At 589 nm the mean refractive index is 2.10 (2.09 across c and 2.13 along c), with a birefringence of 0.046. That photon's energy lies above the direct gap, so the index there is the real part of a complex one, and can change fast with the wavelength. The mean index doesn't rise from 656 nm to 486, where it is 2.18 and 2.00, so it has no Abbe number.", "Sunlight (AM1.5G) offers 46.3 mA/cm² above the band gap of 1.04 eV, of which a film 500 nm thick on a mirror, with no reflection at its front, absorbs 46.1. With only the radiative loss of a perfect absorber with that gap, the film's efficiency would be 31.6%.", "The shift exceeds the gap that it corrects, so the strength of the absorption near the edge is uncertain.", "The remaining notes are on the crystal's structure and ground state.", "The crystal lies 87 meV per atom above another structure of this formula, a measured one (COD 9006671) in space group Fm-3m."], "on_the_method": {"known_error": "Our tests don't cover a spectrum that fails its checks."}}, "run_times": {"this_property": ["HSE06 single point with band energies (8 atoms, 192 k-points, bands at 1 k-point): 26 s on 16 vCPUs (AMD EPYC).", "r²SCAN single point with independent-particle optics, 2 runs (8 atoms, 300 k-points): 13 s (1 k-point for the optics, 11 empty bands) and 18 min (28 empty bands) on 4 vCPUs (AMD EPYC).", "Together these used 78 vCPU-minutes."]}}